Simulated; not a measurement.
{"formula": "Sr2OsN4", "space_group": "P2_1/m", "property": "band gap", "method": {"name": "HSE06, without phonons or spin–orbit coupling, but for the values that name the coupling", "program": "dft", "known_error": "In our tests on 13 compounds of Ru, Rh or Os without moments, to which it gave under 2.3 eV, HSE06's gap was always wider than the measured one, by 0.35 eV on average."}, "notes": ["If this gap lies between the filled and the empty d levels of Os, excitations within that shell can absorb light far below it.", "HSE06's band edges were sought on its k-mesh, at points where the ground state's bands lie at or near their edges, and where its own levels pointed to a narrower gap. So a place that symmetry doesn't fix is usually taken from those bands, and is only rough.", "The change that spin–orbit coupling makes to the gap is from HSE06 made self-consistent with it.", "Coordinates of k are in the reciprocal axes of the conventional cell."], "structure": {"cell": {"a": 5.971, "b": 5.899, "c": 7.244, "beta": 108.7}, "sites": [["Sr", "2e", 0.2013, 0.25, 0.0312], ["Sr", "2e", 0.2917, 0.25, 0.5673], ["Os", "2e", 0.7636, 0.25, 0.2058], ["N", "2e", 0.562, 0.25, 0.3423], ["N", "2e", 0.6033, 0.25, 0.9525], ["N", "4f", 0.0453, 0.51, 0.7367]], "relaxed_in": "r²SCAN", "starting_structure": "a calculated one from the Alexandria database"}, "values": {"band_gap_eV": 2.74, "gap_type": "indirect", "valence_top_at": "near k = (0.56, 0, −0.37)", "conduction_bottom_at": "Γ", "least_direct_gap_eV": 2.77, "least_direct_gap_at": "Γ", "band_gap_with_spin_orbit_eV": 2.74, "least_direct_gap_with_spin_orbit_eV": 2.78}, "ground_state": {"method": "r²SCAN", "program": "dft", "energy_above_hull_meV_per_atom": 0, "band_gap_eV": 2.07, "band_gap_with_spin_orbit_eV": 2.07, "magnetic_order": "none"}, "run_times": {"this_property": ["HSE06 single point with band energies, 2 runs (14 atoms): 8 s (3×3×3 k-mesh, bands at 1 k-point) and 16 s (40 k-points, bands at 5 k-points) on 16 vCPUs (Intel Xeon).", "HSE06+SOC single point with band energies (14 atoms, 3×3×3 k-mesh, bands at 1 k-point): 73 s on 16 vCPUs (Intel Xeon).", "Together these used 26 vCPU-minutes."]}}